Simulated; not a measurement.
{"formula": "RbI", "space_group": "Fm-3m", "property": "relaxed structure and ground state", "method": {"name": "MS2", "program": "VASP 6.6.1", "in_general": "The crystal is relaxed with density functional theory in VASP, a plane-wave PAW code, using MS2, a meta-GGA functional, with spin. DFT starts from a learned potential's guess (PET-MAD or PET-OMat) where that lies near the starting structure, and from the starting structure too where the guess goes far. A few collinear magnetic orders are tried wherever a moment survives, and the relaxation keeps the starting symmetry unless such an order lowers it. All this is at 0 K, for perfectly ordered crystals, without zero-point energy, spin–orbit coupling, a Hubbard U or long-range dispersion forces. VASP gives the energies, forces and stresses, and our own optimiser moves the atoms and the cell, with the stress corrected for the finite cutoff. In our tests, runs on one structure settled in states up to 0.17 eV per atom apart, and volumes were up to 8% too small.", "caveats": ["Spin–orbit coupling, which is left out, may narrow this gap. In our tests on 207 iodides, pooled over methods from PBE and r²SCAN to hybrids and G₀W₀, it took 0.2 eV off the gap in the median, and up to 0.5."]}, "values": {"volume_Å3_per_atom": 50.18, "density_g_per_cm3": 3.51, "formation_energy_eV_per_atom": -1.578, "band_gap_eV": 4.48, "least_direct_gap_eV": 4.48, "magnetic_order": "none"}, "structure": {"cell": {"a": 7.377}, "sites": [["Rb", "4a", 0, 0, 0], ["I", "4b", 0.5, 0.5, 0.5]], "relaxed_in": "MS2", "starting_structure": "a measured one from the Crystallography Open Database", "before_relaxation": {"space_group": "Fm-3m", "cell": {"a": 7.329}, "sites": [["Rb", "4a", 0, 0, 0], ["I", "4b", 0.5, 0.5, 0.5]]}}, "measured": ["Measured at an unlisted temperature: a = 7.342 Å (Wyckoff, Crystal Structures, volume 1, 1963; COD 9008710). The relaxed volume is 1.4% larger.", "The calculation began from the structure of COD 9009738 (the Crystallography Open Database).", "That cell is probably in kX units, and so 0.2% too short, which makes its volume 0.6% too small."], "notes_on_the_results": {"notes": ["Relaxed RbI: space group Fm-3m, 2 atoms in the primitive cell, 50.18 Å³ per atom, 3.51 g/cm³", "Neighbours: Rb has 6 I at 3.69 Å [RbI₆ octahedron]. I has 6 Rb at 3.69 Å.", "Formation energy: −1.578 eV per atom, from bcc Rb (space group Im-3m) and solid I₂ (space group Cmce).", "Magnetism: no moments survive from a start with parallel spins.", "Band gap (MS2): 4.48 eV, direct, at Γ. Spin–orbit coupling, which is left out, may narrow this gap. In our tests on 207 iodides, pooled over methods from PBE and r²SCAN to hybrids and G₀W₀, it took 0.2 eV off the gap in the median, and up to 0.5."]}, "run_times": {"this_calculation": ["VASP, MS2 single point (2 atoms, 4×4×4 k-mesh, spin-polarised, light settings): 33 s on 4 vCPUs (AMD EPYC).", "The learned potential PET-OMat, finite-difference Hessian to precondition DFT's relaxation, 2 runs (2 atoms): 6 to 9 s each on 4 vCPUs (AMD EPYC).", "VASP, MS2 relaxation, 2 runs (2 atoms, 3 steps): 73 s (4×4×4 k-mesh) and 97 s (6×6×6 k-mesh) on 4 vCPUs (AMD EPYC).", "VASP, MS2 single point with band energies (2 atoms, 5×5×5 k-mesh, bands at 31 k-points): 71 s on 4 vCPUs (AMD EPYC).", "Together these used 19 vCPU-minutes."]}}